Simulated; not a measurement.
{"formula": "InAl3P4", "space_group": "P-43m", "property": "point defect", "of": {"defect": "Sn on In's site"}, "method": {"name": "r²SCAN supercell at one k-point, searched from several starting structures in PBEsol, corrected for its size, and set against HSE06's band edges, with the energies of the states that are stable or nearly so from a larger supercell of 96 atoms", "program": "VASP 6.6.1, with our DFT code for the band edges and the permittivity, and pydefect 0.10.1 for the correction", "known_error": "Twenty donors' levels were 0.15 eV from measured ones on average, but the seven deeper than 0.1 eV were 0.4 off and the worst 1.4; formation energies were 0.5 eV off for Schottky and Frenkel pairs, nearly all in halides, and a like calculation of neutral oxygen vacancies was 0.8 eV off; those tests had no larger supercell."}, "notes": ["Charges from +1 to −1 were calculated, in a supercell of 48 atoms whose images lie 9.7 Å apart. There, at one mean-value k-point, away from Γ, VASP relaxed seven defect structures with PBEsol, and then, with r²SCAN, the best at each charge that the defect held. A relaxation stops, often at its first step in the second functional, once it is predicted to gain under 4 meV more in the first or 8 meV in the second, and that gain is counted. One that runs out of steps may have up to 50 meV left. The size correction (after Kumagai and Oba) uses a static permittivity of 10.2.", "The remaining notes are on the crystal's structure and ground state.", "The gap in r²SCAN is typically 20 to 30% too narrow, by our tests."], "caution": "Some of these results are doubtful; see the notes after them.", "values": {"host_band_gap_eV": 2.41, "stable_charges": [1, 0], "further_charges_may_be_stable": true, "transition_levels": [{"charges": "+1/0", "above_valence_band_eV": null, "below_conduction_band_eV": null}], "formation_energy_with_fermi_level_at_valence_band_top_eV": {"+1": -1.24, "0": null}, "formation_energy_with_fermi_level_in_mid_gap_eV": -0.04, "growth_for_these_energies": {"favours_the_defect": "most", "chemical_potentials_from_elements_at_0_K_eV": {"Sn": 0.0, "In": -0.65}, "in_equilibrium_with": ["the phases into which the crystal would decompose, in its place", "solid AlP from the Materials Project", "solid SnP from our own calculations"]}, "unpaired_electrons": {"+1": 0, "0": 1}}, "structure": {"cell": {"a": 5.58}, "sites": [["In", "1a", 0, 0, 0], ["Al", "3c", 0, 0.5, 0.5], ["P", "4e", 0.261, 0.261, 0.261]], "relaxed_in": "r²SCAN", "starting_structure": "an ordered model of a disordered alloy, made by putting other elements into a structure from the Materials Project or the Crystallography Open Database and relaxing it with the learned potential PET-OMat"}, "ground_state": {"method": "r²SCAN", "program": "our DFT code", "energy_above_hull_meV_per_atom": 12, "magnetic_order": "none"}, "notes_on_the_results": {"notes": ["Aligned by the mean electrostatic potential, HSE06's valence-band top lies 0.30 eV below r²SCAN's, and its conduction-band bottom 0.05 eV above r²SCAN's, whose gap is 2.06 eV with the supercell's settings. Unless it is said below, a deep level stays put while those edges move, so its depth changes by that edge's shift.", "With r²SCAN, VASP also relaxed the states that are stable or nearly so in a larger supercell, of 96 atoms whose images lie 13.7 Å apart, and corrected them likewise. That changed their energies by 0.00 eV at +1, −0.04 eV at 0 and −0.08 eV at 0 with the electron trapped. The results include those changes, while the structures, the relaxation that follows a capture and any other state's energy are the first cell's. Counting from the valence-band top, the first cell alone gave (+1/0) at 2.24 eV. Not all of that is settled.", "It isn't known whether the defect can turn negative.", "At a charge of +1, it has 4 P at 2.50 Å, where In had 4 P at 2.52 Å. At a charge of 0 the defect has the localised electron. 34% of its orbital is on one Sn, with 38% in all on four P nearby. The Sn's 4 bonds to P, of 2.50 Å, lengthen by 0.08 Å.", "These energies put the crystal 12 meV per atom above its competing phases of other formulas, which is within the functional's error, so it is taken as level with them, which narrows the chemical potentials' range or fixes them.", "The following capture's numbers are only for information, and aren't settled, since the energy of one of its two charges isn't. At a charge of 0 the defect can capture a hole from the valence-band top, which frees 2.16 eV. The atoms then move, by 1.3 amu^½ Å in mass-weighted distance, and give 0.22 eV to phonons, so the emission peaks at 1.94 eV. Of that relaxation, 0.05 eV is the correction for the cell's size, mostly for the ions' polarisation beyond it. The motion and its forces are only those within the cell. By the forces that set off that motion, the phonons' mean energy is 41 meV, and so the Huang–Rhys factor is 5.4. That makes the band 0.22 eV wide at half its height in the cold, and 0.28 eV at 300 K. The two states' parabolas cross 4.3 eV up, which is the classical barrier to capture without light. Any error in HSE06's gap passes into these energies.", "At a charge of 0 the electron is loosely trapped. In our tests such ones came out up to 1.1 eV deeper than in HSE06, so that charge's energy and levels aren't settled.", "These numbers aren't settled, and are only for information. With the Fermi level at the valence-band top, the formation energy came out at 0.92 eV at a charge of 0. A localised carrier's energy is from an orbital of the distorted cell without it, and moves with its band edge from r²SCAN to HSE06. Counted from the valence-band top, the runs put the level (+1/0) at 2.16 eV.", "With the Fermi level less than 1.24 eV above the valence-band top its energy is below zero, so it would form until it had pushed the Fermi level back.", "Only the nearest neighbours are listed, so longer bonds may be left out. HSE06 often makes so wide a gap too narrow, by a few tenths of an eV or, in the widest, by over 2 eV, so levels may lie further from one edge or both than is given, and one just inside the true gap may be missed. The edges' error also passes into the formation energies of charged states, and of those with a shallow or localised carrier."]}, "run_times": {"this_property": ["Our DFT code, r²SCAN single point (8 atoms, 54 k-points): 6 s on 4 vCPUs (AMD EPYC).", "Our DFT code, HSE06 single point (8 atoms, 54 k-points): 10 s on 16 vCPUs (AMD EPYC).", "Our DFT code, r²SCAN single point with band energies (8 atoms, 108 k-points, bands at 4 k-points): 5 s on 4 vCPUs (AMD EPYC).", "Our DFT code, r²SCAN DFPT Γ-point phonons, permittivity and Born charges with their ground state (8 atoms, 5×5×5 k-mesh, 5×5×5 k-mesh for the density and further k-points of its own for the field's response): 13 s on 16 vCPUs (AMD EPYC).", "pydefect, finite-size charge corrections, 12 runs: 2 to 3 s each on 4 vCPUs, summing to 30 s.", "Its runs, timed or not, include those on the perfect crystal, and any on an element, but not those behind its hull of competing phases."]}}